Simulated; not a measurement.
{"title": "HF splitting its H–F bond over AlF and NH, with H₂O as the proton's relay, on AlN(10-10), with one F on each top Al and one H on each top N", "sort": "a cation's further halogenation", "process": "chemical etching, by neutral molecules or atoms in a vacuum, with no ions, light or solvent", "equation": "*AlF + *NH + HF(g) + H₂O(g) → *AlF–F + *NH–H + H₂O(g)", "notation": "A star marks an atom that is bound to the rest of the solid, a dot a dangling bond, and (g) one molecule or atom in the gas. A cation is written with every halogen that touches it, shared ones included, and without its other anions, so that isn't its valence.", "surface": "AlN(10-10), with one F on each top Al and one H on each top N.", "molecules": ["HF, hydrogen fluoride", "H₂O, water"], "series": [{"series": "A molecule parts over two of the surface's atoms (the etchant: HF; the surface: AlN(10-10), with one F on each top Al and one H on each top N; the site: 1; the cation's halogens: F; the atoms to which its halves are drawn: Al and NH)", "what_changes": "the proton's relay", "here": "H₂O"}, {"series": "A molecule parts over two of the surface's atoms (the etchant: HF; the proton's relay: H₂O; the cation's halogens: F; the atoms to which its halves are drawn: a cation and NH)", "what_changes": "the surface and its site", "here": "AlN(10-10), with one F on each top Al and one H on each top N; site 1, Al and NH"}], "method": {"slab": "The slab was cut from the bulk crystal, with 4 bilayers and the same ending on its back. That and the lowest 2 bilayers are held. The best arrangements from annealing with the learned potential PET-MAD-S were at most 0.01 eV lower in DFT. For this record DFT relaxed all but the 60 held atoms of the slab's 120 (Al₄₈N₄₈H₁₂F₁₂), in a periodic cell of 10.56 by 9.95 Å at 118° (0.93 nm²) that is 27.5 Å high. The cell's sides and the held atoms' places were set beforehand, with our DFT code, another plane-wave PAW code.", "dft": "Plane-wave PAW DFT in VASP 6.6.1, with a cutoff of 500 eV, the Γ point alone, Gaussian smearing of 0.01 eV and a dipole correction. Each gas is one molecule in a box, at the same cutoff. The PAW datasets are VASP's Al, F_GW_new, H_GW, N_GW_new and O_GW_new, whose projectors are applied in real space on slabs. Structures were converged on r²SCAN+rVV10's own forces, to 0.03 eV/Å unless a doubt says otherwise, by our optimiser, in which a learned potential only chooses the next point. Each energy is then a single point from a fresh start, with its total moment held at a whole number. Where a closed shell on a slab had orbitals that polarise easily, or a narrow gap, a start with opposed moments was tried too, and a triplet if that won, if the gap was narrow or, in r²SCAN+rVV10, if one atom had filled and empty levels close together. A molecule with a small gap was tried at other total moments. Other methods began from r²SCAN+rVV10's moments, and on a slab kept an open shell's total. The lowest state is given, and that search can miss a lower one. The values in HSE06-D3(BJ), rev-vdW-DF2 and RPBE are such single points on r²SCAN+rVV10's structures, and not those methods' own minima or saddles. RPBE has no dispersion term, so can put a state that dispersion binds, as it does a large adsorbed molecule, far too high. Short launches in RPBE start each run, seed its spins, and print the charges of r²SCAN+rVV10's orbitals, which they then hold still. Their energies and forces, of which VASP can warn, aren't used. HSE06's exact exchange is on VASP's coarser grid (PRECFOCK = Fast), which by an estimate puts about 1% of such cases off by 0.02 to 0.05 eV, or over 10% of a small value.", "search": "Paths were searched with the potential PET-MAD (PET-MAD-S 1.6, learned from r²SCAN without spin), with D3(BJ) added. From 4 choices of reacting atoms it relaxed 152 poses with the bonds half made, tried to climb from 9 of them to saddles, and drove the bonds from 16 other starts, and found 9 paths, repeats included. The choices were of these sorts: over two bonded atoms; over two atoms that aren't bonded. 5 of the lowest paths were then tried in DFT. The record gives one that runs downhill from the gas if there is one, and otherwise the lowest, preferring those without side reactions. Each saddle has a negative curvature in DFT, and was followed down on both sides. A lower path, or another reaction altogether, may exist. Any barrier between the gas and the path's start wasn't searched for in DFT. Beside those counts, a second search from 29 new starts, with another learned potential, offered DFT two further paths. The path that is given came from it. The lowest product was also sought by a second search, from new starts.", "zero_point_terms": "They are harmonic, from the vibrations of 13 atoms at and around the reacting bonds, with all the others held. DFT's are from central differences of 0.03 Å, which soften the turning of an X–H, so that a free H₂'s or HF's reads up to about 200i cm⁻¹. "}, "known_errors": ["This sort of step hasn't been checked against measurements. Where 17 saddles from the same search were set against experiments, mostly for small molecules on silicon and metals, r²SCAN+rVV10's energy from the gas was off by 0.38 eV on average (70% of their mean size), and too low in 16. These checks, and any counts of repeated searches, are from calculations in our DFT code, another code. The quickest 26 of 28 steps that were searched afresh in both codes had the same sort of outcome, though in one a search found only a part of the path. Their r²SCAN+rVV10 barriers and other energies differed by a mean 0.018 eV (under 2%), and by at most 0.05 eV but for two reaction energies (0.13 and 0.28 eV), whose searches probably found different products. The other 2 weren't compared.", "In a random 44 steps with a whole barrier, a harder search from another seed moved that by a mean 0.04 eV (3%), and lowered no highest saddle by over 0.05 eV, but in two it found only a barrier 0.3 or 0.5 eV (5 or 48%) higher. Of eight with a partial or stray path, it lowered one by 1.05 eV (75% of those barriers' mean). Of 11 with no barrier, it gave a saddle in one. ", "Energies are electronic ones, extrapolated to no smearing, with no zero-point, thermal or entropy terms and no spin–orbit coupling. They hold for this slab and coverage, and the slab's size wasn't varied for this case."], "reacting_bonds": {"mechanism_searched": "The molecule's F goes to Al. Its H goes to NH. The proton goes by way of H₂O, which takes it and gives up one of its own.", "site_and_mechanism": "over two bonded atoms", "bonds_to_form": ["Al85–F121", "O123–H122", "N91–H124"], "bonds_to_break": ["F121–H122", "O123–H124"], "bonds_free_to_break_or_stay": ["Al85–N91"]}, "outcome": "Two saddles were found on the path. The step's largest rise is from the adsorbed complex to the products apart.", "values": [{"quantity": "barrier", "definition": "The energy of saddle 2 less that of the adsorbed complex. It's the path's largest rise from a minimum to a later saddle. The path itself starts 0.05 eV above the latter, and no barrier between those two was calculated.", "eV": {"r²SCAN+rVV10": 1.43, "HSE06-D3(BJ)": 1.67, "rev-vdW-DF2": 1.47, "RPBE": 1.97}, "agreement": "The slab's 3 methods with dispersion span 0.24 eV, or 17% of r²SCAN+rVV10's value.", "zero_point_term_to_add_eV": {"r²SCAN+rVV10": -0.07}}, {"quantity": "saddle's energy from the gas", "definition": "The energy of saddle 2 less that of the reactants apart. It's negative where the saddle lies below the gas's level.", "eV": {"r²SCAN+rVV10": 0.17, "HSE06-D3(BJ)": 0.55, "rev-vdW-DF2": 0.36, "RPBE": 1.45}, "agreement": "The slab's 3 methods with dispersion agree on the sign, and span 0.38 eV, or 224% of r²SCAN+rVV10's value. RPBE, without dispersion, has the same sign as r²SCAN+rVV10.", "zero_point_term_to_add_eV": {"r²SCAN+rVV10": 0.11}}, {"quantity": "reverse barrier", "definition": "The energy of saddle 1 less that of intermediate 1. It's the largest such rise on the way back from the path's end.", "eV": {"r²SCAN+rVV10": 0.25, "HSE06-D3(BJ)": 0.25, "rev-vdW-DF2": 0.26, "RPBE": 0.29}, "agreement": "The slab's 3 methods with dispersion span 0.01 eV, or 4% of r²SCAN+rVV10's value.", "zero_point_term_to_add_eV": {"r²SCAN+rVV10": 0.01}}, {"quantity": "largest rise", "definition": "Each method's own largest rise from one state to a later one, between the reactants and the products, among the states that it calculated. In r²SCAN+rVV10 it's from the adsorbed complex to the products apart.", "eV": {"r²SCAN+rVV10": 2.12, "HSE06-D3(BJ)": 2.13, "rev-vdW-DF2": 2.1, "RPBE": 2.03}, "agreement": "The slab's 3 methods with dispersion span 0.03 eV, or 1% of r²SCAN+rVV10's value.", "zero_point_term_to_add_eV": {"r²SCAN+rVV10": -0.06}}, {"quantity": "adsorption energy", "definition": "The energy of the adsorbed complex less that of the reactants apart. It's negative where the gas binds, before it reacts. Only places near the reacting sites were searched.", "eV": {"r²SCAN+rVV10": -1.27, "HSE06-D3(BJ)": -1.12, "rev-vdW-DF2": -1.11, "RPBE": -0.52}, "agreement": "The slab's 3 methods with dispersion agree on the sign, and span 0.16 eV, or 13% of r²SCAN+rVV10's value. RPBE, without dispersion, has the same sign as r²SCAN+rVV10.", "zero_point_term_to_add_eV": {"r²SCAN+rVV10": 0.18}}, {"quantity": "reaction energy", "definition": "The energy of the products apart less that of the reactants apart. It's negative where the step releases energy. The surface after was relaxed from this path's end, and may not be in its lowest form.", "eV": {"r²SCAN+rVV10": 0.85, "HSE06-D3(BJ)": 1.01, "rev-vdW-DF2": 0.99, "RPBE": 1.51}, "agreement": "The slab's 3 methods with dispersion agree on the sign, and span 0.16 eV, or 19% of r²SCAN+rVV10's value. RPBE, without dispersion, has the same sign as r²SCAN+rVV10.", "zero_point_term_to_add_eV": {"r²SCAN+rVV10": 0.12}}, {"quantity": "reaction energy before anything leaves", "definition": "The energy of the path's end less that of the reactants apart.", "eV": {"r²SCAN+rVV10": 0.16, "HSE06-D3(BJ)": 0.53, "rev-vdW-DF2": 0.36, "RPBE": 1.43}, "agreement": "The slab's 3 methods with dispersion agree on the sign, and span 0.37 eV, or 231% of r²SCAN+rVV10's value. RPBE, without dispersion, has the same sign as r²SCAN+rVV10.", "zero_point_term_to_add_eV": {"r²SCAN+rVV10": 0.15}}, {"quantity": "desorption energy of what leaves", "definition": "The energy of the products apart less that of the path's end. It includes the surface's relaxation afterwards, and no barrier to it was searched for.", "eV": {"r²SCAN+rVV10": 0.69, "HSE06-D3(BJ)": 0.48, "rev-vdW-DF2": 0.63, "RPBE": 0.08}, "agreement": "The slab's 3 methods with dispersion agree on the sign, and span 0.21 eV, or 30% of r²SCAN+rVV10's value. RPBE, without dispersion, has the same sign as r²SCAN+rVV10.", "zero_point_term_to_add_eV": {"r²SCAN+rVV10": -0.03}}], "rate_constants": {"about": "log₁₀ of rates in s⁻¹ over one saddle at one site, by harmonic transition-state theory. Each takes its method's energies, and r²SCAN+rVV10's quantum vibrations of the atoms that the zero-point terms cover, with those under 50 cm⁻¹ raised to that. The spread is that of the methods with dispersion. It isn't the whole error, since tunnelling, other paths, anharmonic motion and the other atoms' entropy are left out. None is given where a barrier is too low for the theory, or from a molecule that the method binds by under 3kT. They haven't been checked against measurements, and aren't rates of growth or etching.", "tables": [{"of": "From the adsorbed complex over saddle 2. The molecule can desorb instead, so this doesn't rank gases by how readily they react. The products lie above this saddle, so the whole step can be far slower.", "rates": [{"celsius": 25, "log10_per_second": {"r²SCAN+rVV10": -11.7, "HSE06-D3(BJ)": -15.6, "rev-vdW-DF2": -12.4, "RPBE": -20.8}, "spread_in_decades": 3.9}, {"celsius": 250, "log10_per_second": {"r²SCAN+rVV10": -1.9, "HSE06-D3(BJ)": -4.2, "rev-vdW-DF2": -2.3, "RPBE": -7.1}, "spread_in_decades": 2.3}, {"celsius": 600, "log10_per_second": {"r²SCAN+rVV10": 3.3, "HSE06-D3(BJ)": 1.9, "rev-vdW-DF2": 3.0, "RPBE": 0.1}, "spread_in_decades": 1.4}]}, {"of": "Backwards from intermediate 1 over saddle 1. The molecule can desorb instead, so this doesn't rank gases by how readily they react.", "rates": [{"celsius": 25, "log10_per_second": {"r²SCAN+rVV10": 8.3, "HSE06-D3(BJ)": 8.2, "rev-vdW-DF2": 8.2, "RPBE": 7.6}, "spread_in_decades": 0.1}, {"celsius": 250, "log10_per_second": {"r²SCAN+rVV10": 10.3, "HSE06-D3(BJ)": 10.3, "rev-vdW-DF2": 10.3, "RPBE": 9.9}, "spread_in_decades": 0.0}, {"celsius": 600, "log10_per_second": {"r²SCAN+rVV10": 11.4, "HSE06-D3(BJ)": 11.4, "rev-vdW-DF2": 11.4, "RPBE": 11.2}, "spread_in_decades": 0.0}]}]}, "notes": ["A separate search over sites and conformers found no product of this equation alone that lies more than 0.05 eV below this path's."], "states": {"about": "All of these are r²SCAN+rVV10's, unless a key names another method. An atom's number is its place in the cell, and a bonded neighbour is any atom within about 1.3 times the sum of the covalent radii, which at a saddle can be a mere contact. Energies count from the surface before the step, with any arriving gas far away. An imaginary wavenumber is from DFT's curvature along a direction that the optimiser's model gave, so its size is roughly a lower limit. Stiff vibrations are the harmonic ones above 1300 cm⁻¹, of the atoms around the reacting bonds alone. A slab's gap and edges are those of the whole thin slab at its k-points, surface states and underside included, so they aren't the material's own. Where a molecule has no bound empty level, its LUMO is a state of its box. The dipole is the whole cell's, and is positive where its positive end is on top. Bader's charges are from VASP's smooth valence density, in basins that critic2 found, and in tests lay up to 0.23 e from those of our DFT code (about 6% of Si's, and 10% of H's). ", "in_order": [{"state": "the surface before the step", "is": "a minimum", "lengths_Å": {"Al85–N91": 1.89}, "stiff_vibrations_per_cm": [3359], "bonded_neighbours_Å": {"Al85": "F97 1.66, N79 1.89, N81 1.89, N91 1.89", "N91": "H103 1.03, Al76 1.88, Al74 1.88, Al85 1.89"}, "bader_charges_e": {"Al85": 2.44, "N91": -2.08}, "gap_eV": {"r²SCAN+rVV10": 5.27, "HSE06-D3(BJ)": 6.05}, "band_edges_from_the_vacuum_eV": {"r²SCAN+rVV10": {"highest_filled": -8.55, "lowest_empty": -3.28}, "HSE06-D3(BJ)": {"highest_filled": -9.18, "lowest_empty": -3.14}}, "dipole_e_Å": 0.0}, {"state": "the first arriving gas", "is": "a molecule of HF", "lengths_Å": {"F121–H122": 0.92}, "stiff_vibrations_per_cm": [4055], "bonded_neighbours_Å": {"F121": "H122 0.92", "H122": "F121 0.92"}, "bader_charges_e": {"F121": -0.77, "H122": 0.77}, "homo_lumo_gap_eV": {"r²SCAN+rVV10": 9.72, "HSE06-D3(BJ)": 10.73}}, {"state": "the second arriving gas", "is": "a molecule of H₂O", "lengths_Å": {"O123–H124": 0.96}, "stiff_vibrations_per_cm": [1629, 3778, 3882], "bonded_neighbours_Å": {"O123": "H124 0.96, H125 0.96", "H124": "O123 0.96"}, "bader_charges_e": {"O123": -1.25, "H124": 0.62}, "homo_lumo_gap_eV": {"r²SCAN+rVV10": 7.19, "HSE06-D3(BJ)": 7.95}}, {"state": "the adsorbed complex", "is": "a minimum off the path, the lowest that was found with the gas whole, which may lie at another site", "energy_eV": -1.27, "lengths_Å": {"O123–H122": 1.45, "F121–H122": 1.0, "O123–H124": 0.97, "H124–F100": 1.97, "H125–F98": 1.98}, "stiff_vibrations_per_cm": [1664, 2627, 3386, 3684, 3735], "bonded_neighbours_Å": {"F98": "Al86 1.68", "F100": "Al88 1.68", "F121": "H122 1.00", "H122": "F121 1.00", "O123": "H125 0.97, H124 0.97", "H124": "O123 0.97", "H125": "O123 0.97"}, "bader_charges_e": {"F98": -0.86, "F100": -0.86, "F121": -0.81, "H122": 0.74, "O123": -1.25, "H124": 0.66, "H125": 0.66, "sum over the atoms from the gas": 0.01}, "gap_eV": {"r²SCAN+rVV10": 5.27, "HSE06-D3(BJ)": 6.05}, "dipole_e_Å": 0.09}, {"state": "the path's start", "is": "a minimum", "energy_eV": -1.22, "lengths_Å": {"Al85–F121": 3.34, "O123–H122": 1.67, "N91–H124": 3.76, "F121–H122": 0.95, "O123–H124": 0.96, "Al85–N91": 1.88}}, {"state": "saddle 1", "is": "a saddle", "energy_eV": -0.56, "lengths_Å": {"Al85–F121": 1.81, "O123–H122": 1.01, "N91–H124": 3.53, "F121–H122": 1.93, "O123–H124": 0.97, "Al85–N91": 1.94}, "angles_deg": {"H122–F121–Al85": 86, "N91–Al85–F121": 83, "F121–H122–O123": 141, "H124–O123–H122": 109, "O123–H124–N91": 98, "Al85–N91–H124": 74}, "imaginary_wavenumber_per_cm": 303, "stiff_vibrations_per_cm": [1558, 1658, 2437, 3046, 3382, 3719], "bonded_neighbours_Å": {"Al85": "F97 1.79, F121 1.81, N79 1.91, N91 1.94, N81 2.03", "N91": "H103 1.03, Al76 1.84, Al74 1.88, Al85 1.94", "F121": "Al85 1.81", "H122": "O123 1.01", "O123": "H124 0.97, H122 1.01, H125 1.05", "H124": "O123 0.97"}, "bader_charges_e": {"Al85": 2.47, "N91": -2.05, "F121": -0.87, "H122": 0.74, "O123": -1.32, "H124": 0.7}, "gap_eV": {"r²SCAN+rVV10": 5.13, "HSE06-D3(BJ)": 5.87}, "dipole_e_Å": 0.8}, {"state": "intermediate 1", "is": "a minimum", "energy_eV": -0.81, "lengths_Å": {"Al85–F121": 1.86, "O123–H122": 1.07, "N91–H124": 4.09, "F121–H122": 2.96, "O123–H124": 0.97, "Al85–N91": 1.91}, "stiff_vibrations_per_cm": [1324, 1545, 1678, 2114, 2772, 3365, 3752], "bonded_neighbours_Å": {"Al85": "F97 1.81, F121 1.86, N79 1.90, N91 1.91, N81 2.02", "N91": "H103 1.03, Al76 1.86, Al74 1.90, Al85 1.91", "F121": "Al85 1.86, Al90 1.93", "H122": "O123 1.07", "O123": "H124 0.97, H125 1.03, H122 1.07", "H124": "O123 0.97"}, "bader_charges_e": {"Al85": 2.47, "N91": -2.05, "F121": -0.9, "H122": 0.72, "O123": -1.3, "H124": 0.7}, "gap_eV": {"r²SCAN+rVV10": 5.03, "HSE06-D3(BJ)": 5.7}, "dipole_e_Å": 0.99, "other_bonds_since_the_reactants": "Al90–F121 formed"}, {"state": "saddle 2", "is": "a saddle", "energy_eV": 0.17, "lengths_Å": {"Al85–F121": 1.85, "O123–H122": 0.97, "N91–H124": 1.2, "F121–H122": 2.7, "O123–H124": 1.38, "Al85–N91": 2.07}, "angles_deg": {"H122–F121–Al85": 82, "N91–Al85–F121": 82, "F121–H122–O123": 107, "H124–O123–H122": 107, "O123–H124–N91": 172, "Al85–N91–H124": 76}, "imaginary_wavenumber_per_cm": 287, "stiff_vibrations_per_cm": [1346, 1661, 1718, 3040, 3345, 3740], "bonded_neighbours_Å": {"Al85": "F97 1.71, F121 1.85, N79 1.89, N81 2.02, N91 2.07", "N91": "H103 1.05, H124 1.20, Al76 1.92, Al74 2.04, Al85 2.07", "F121": "Al85 1.85, Al90 1.94", "H122": "O123 0.97", "O123": "H122 0.97, H125 0.99", "H124": "N91 1.20"}, "bader_charges_e": {"Al85": 2.47, "N91": -1.96, "F121": -0.89, "H122": 0.66, "O123": -1.26, "H124": 0.54}, "gap_eV": {"r²SCAN+rVV10": 5.24, "HSE06-D3(BJ)": 6.01}, "dipole_e_Å": 0.42, "other_bonds_since_the_reactants": "Al90–F121 formed"}, {"state": "the path's end", "is": "a minimum", "energy_eV": 0.16, "lengths_Å": {"Al85–F121": 1.83, "O123–H122": 0.97, "N91–H124": 1.12, "F121–H122": 2.74, "O123–H124": 1.52, "Al85–N91": 2.13}, "stiff_vibrations_per_cm": [1517, 1653, 2015, 2991, 3468, 3766], "bonded_neighbours_Å": {"Al85": "F97 1.71, F121 1.83, N79 1.89, N81 2.01, N91 2.13", "N91": "H103 1.05, H124 1.12, Al76 1.92, Al74 2.03, Al85 2.13", "F121": "Al85 1.83, Al90 1.95", "H122": "O123 0.97", "O123": "H122 0.97, H125 0.98", "H124": "N91 1.12"}, "bader_charges_e": {"Al85": 2.47, "N91": -1.94, "F121": -0.89, "H122": 0.66, "O123": -1.28, "H124": 0.53}, "gap_eV": {"r²SCAN+rVV10": 5.24, "HSE06-D3(BJ)": 6.01}, "dipole_e_Å": 0.37, "other_bonds_since_the_reactants": "Al90–F121 formed"}, {"state": "the surface after the step", "is": "a minimum", "lengths_Å": {"Al85–F121": 1.72, "N91–H124": 1.04, "Al85–N91": 2.95}, "stiff_vibrations_per_cm": [1669, 3079, 3146], "bonded_neighbours_Å": {"Al85": "F97 1.71, F121 1.72, N81 1.93, N79 1.94", "N91": "H124 1.04, H103 1.04, Al76 1.87, Al74 1.89", "F121": "Al85 1.72", "H124": "N91 1.04"}, "bader_charges_e": {"Al85": 2.46, "N91": -1.88, "F121": -0.84, "H124": 0.53}, "gap_eV": {"r²SCAN+rVV10": 5.27, "HSE06-D3(BJ)": 6.04}, "band_edges_from_the_vacuum_eV": {"r²SCAN+rVV10": {"highest_filled": -8.78, "lowest_empty": -3.52}, "HSE06-D3(BJ)": {"highest_filled": -9.42, "lowest_empty": -3.38}}, "dipole_e_Å": -0.12}, {"state": "the leaving gas", "is": "a molecule of H₂O", "lengths_Å": {"O123–H122": 0.96}, "stiff_vibrations_per_cm": [1637, 3783, 3886], "bonded_neighbours_Å": {"H122": "O123 0.96", "O123": "H122 0.96, H125 0.96"}, "bader_charges_e": {"H122": 0.62, "O123": -1.24}, "homo_lumo_gap_eV": {"r²SCAN+rVV10": 7.2, "HSE06-D3(BJ)": 7.96}}]}, "structures": {"about": "Positions in Å of the reacting groups and the atoms that hold them, with the vacuum along +z. The minima and saddles are r²SCAN+rVV10's. The slab is periodic in its plane, so two bonded atoms may be printed a cell apart.", "the path's start": "Al74 -4.70 8.79 15.62; Al76 -1.96 10.26 15.61; N79 -3.24 6.06 15.61; N81 -0.49 7.52 15.60; Al85 -2.13 7.30 16.51; Al90 -4.87 5.83 16.53; N91 -3.02 8.96 16.43; F97 -1.77 6.77 18.06; H103 -3.19 9.26 17.40; F121 -4.15 8.19 19.02; H122 -3.31 8.55 19.29; O123 -1.84 9.33 19.22; H124 -1.70 10.13 19.75; H125 -1.05 8.78 19.30", "saddle 1": "Al74 -4.68 8.77 15.61; Al76 -1.95 10.28 15.57; N79 -3.22 6.04 15.66; N81 -0.54 7.54 15.63; Al85 -2.22 7.27 16.73; Al90 -4.85 5.83 16.60; N91 -3.00 9.02 16.40; F97 -1.11 6.61 17.97; H103 -3.26 9.34 17.34; F121 -3.33 7.28 18.16; H122 -1.75 7.58 19.21; O123 -1.26 8.32 19.70; H124 -1.82 9.11 19.73; H125 -0.40 8.47 19.11", "saddle 2": "Al74 -4.69 8.74 15.61; Al76 -1.93 10.32 15.59; N79 -3.23 6.01 15.61; N81 -0.58 7.55 15.66; Al85 -2.23 7.13 16.75; Al90 -4.80 5.87 16.73; N91 -2.96 9.07 16.63; F97 -1.26 6.59 18.05; H103 -3.61 9.55 17.30; F121 -3.67 6.95 17.89; H122 -2.15 8.55 19.44; O123 -1.65 9.13 18.85; H124 -2.28 9.07 17.61; H125 -0.74 8.75 18.81", "the path's end": "Al74 -4.70 8.73 15.61; Al76 -1.92 10.33 15.59; N79 -3.23 6.01 15.61; N81 -0.59 7.55 15.66; Al85 -2.22 7.11 16.76; Al90 -4.80 5.87 16.73; N91 -2.98 9.10 16.62; F97 -1.25 6.55 18.05; H103 -3.62 9.60 17.29; F121 -3.66 6.96 17.88; H122 -2.14 8.57 19.49; O123 -1.62 9.10 18.88; H124 -2.31 9.05 17.53; H125 -0.72 8.70 18.87"}, "run_times": ["search for the step's paths with the learned potential PET-MAD and D3(BJ) (125 atoms): 4,717 s on 16 vCPUs (AMD EPYC).", "starts for a second search with the learned potential PET-MAD and D3(BJ) (125 atoms): 246 s on 8 vCPUs (AMD EPYC).", "searches for saddles and their ends with a learned potential, and not DFT (125 atoms): 119 s on one shared H100.", "single points on a second search's paths with the learned potential PET-MAD and D3(BJ) (125 atoms): 177 s on 4 vCPUs (AMD EPYC).", "r²SCAN+rVV10 relaxation in VASP, with the learned potential PET-MAD choosing the steps, 9 runs (120 to 125 atoms): 208 to 621 s each on 32 vCPUs (AMD EPYC, Intel Xeon).", "r²SCAN+rVV10 single point in VASP, after a rough start in RPBE, 14 runs (120 to 125 atoms): 164 to 433 s each on 32 vCPUs (AMD EPYC, Intel Xeon).", "r²SCAN+rVV10 relaxation of a molecule in VASP, with the learned potential PET-MAD choosing the steps, 3 runs (2 to 3 atoms): 79 to 130 s each on 8 vCPUs (AMD EPYC).", "r²SCAN+rVV10 single point of a molecule in VASP, after a rough start in RPBE, 3 runs (2 to 3 atoms): 91 to 105 s each on 8 vCPUs (AMD EPYC).", "r²SCAN+rVV10 search for saddles and their ends in VASP, with the learned potential PET-MAD choosing the steps (125 atoms): 19,854 s on 32 vCPUs (AMD EPYC).", "search for the lowest product with the learned potential PET-MAD and D3(BJ), 2 runs (122 to 125 atoms): 186 to 388 s each on 16 vCPUs (AMD EPYC, Intel Xeon).", "first guesses at the step's saddles with the learned potential PET-MAD and D3(BJ) (122 atoms): 234 s on 16 vCPUs (AMD EPYC).", "relaxations with a learned potential, and not DFT (122 atoms): 49 s on one shared H100.", "rev-vdW-DF2 single point of a molecule in VASP, after a rough start in RPBE, 3 runs (2 to 3 atoms): 34 to 38 s each on 8 vCPUs (AMD EPYC, Intel Xeon).", "RPBE single point of a molecule in VASP, after a rough start in RPBE, 3 runs (2 to 3 atoms): 17 to 20 s each on 8 vCPUs (AMD EPYC, Intel Xeon).", "HSE06-D3(BJ) single point of a molecule in VASP, after a rough start in RPBE, 3 runs (2 to 3 atoms): 25 to 30 s each on 8 vCPUs (AMD EPYC, Intel Xeon).", "rev-vdW-DF2 single point in VASP, after a rough start in RPBE, 7 runs (120 to 125 atoms): 91 to 212 s each on 16 vCPUs (AMD EPYC, Intel Xeon).", "RPBE single point in VASP, after a rough start in RPBE, 7 runs (120 to 125 atoms): 78 to 152 s each on 16 vCPUs (AMD EPYC, Intel Xeon).", "HSE06-D3(BJ) single point in VASP, after a rough start in RPBE, 7 runs (120 to 125 atoms): 237 to 327 s each on 32 vCPUs (AMD EPYC, Intel Xeon).", "r²SCAN+rVV10 force constants by finite differences in VASP, 7 runs (120 to 125 atoms): 2,800 to 5,734 s each on 32 vCPUs (AMD EPYC, Intel Xeon).", "r²SCAN+rVV10 force constants by finite differences in VASP, 3 runs (2 to 3 atoms): 263 to 442 s each on 8 vCPUs (AMD EPYC, Intel Xeon)."]}